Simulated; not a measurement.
{"step": "NbF5* + Si* → NbF4* + SiF*", "covered_by": "Si*, 21 in the cell, or 13.7 a nm²", "face": "NbSi₂(10-12)", "about": "Part of a network of reactions for the thermal atomic layer deposition of NbSi2 on itself. The slab was cut from the crystal at rev-vdW-DF2's lattice (a = 4.810, c = 6.607 Å), and is 7.6 Å thick, with its lowest 52% of atoms held and Si outermost. In rev-vdW-DF2 it had the lowest surface energy, by only 1 to 3%, of 24 endings of 6 low-index faces that aren't polar, each in its smallest cell, at chemical potentials midway between those of the film's equilibria with its two neighbouring solids. In rev-vdW-DF2's tests of this slab with Cl, CO and an adatom, a finer k-mesh than the energies' moved an energy of adsorption by up to 0.006 eV (0.5%), a wider cell (where the site was the same) by 0.01 eV (1.0%), and more held layers by 0.03 eV (2.5%), where the percentages are of those energies' mean size.", "method": "Plane-wave PAW DFT in our DFT code. rev-vdW-DF2 made the structures and vibrations, from starts that learned potentials proposed, and r²SCAN+rVV10, optB88-vdW and RPBE are single points on those structures. optB88-vdW is close kin to rev-vdW-DF2, so their agreement shows little. RPBE has no dispersion, so it binds large fragments too weakly, to the slab and to each other. A star marks what is adsorbed. Energies are electronic, with no zero-point energy unless they say so. PET-MAD ran with D3 dispersion. The slab is Nb27Si60, with its lowest 45 atoms held, in a cell of 1.53 nm² by 27.5 Å, with a dipole correction. Its k-mesh is 2×2 shifted for structures and 3×3 shifted for energies, which are extrapolated from a Gaussian smearing of 0.2 eV. Each energy had a search for lower electronic states. rev-vdW-DF2's also tested for a magnet, and the other methods have spin only where it found one. In a bond or a structure the slab's atoms are marked (s) and the layer's (l), and z is from the slab's highest atom under the layer alone. Atoms count as bonded within 1.22 times the sum of their covalent radii plus 0.1 Å, and hollows of different stacking aren't told apart. Wavenumbers are with the slab held still, so by the reduced mass the stretch of a bond to one of its atoms is too low, by up to about half where that atom is much the lighter. The layer is held still too, so the stretch of a heavy atom's bond to one of its light atoms can be several times too low. The layer serves as the surface. Its atoms stay near their places in the lowest arrangement found in which all touch the slab, and none of the slab's moves by over about 1.8 Å. Each energy is taken against that layer alone. Whatever the equation names is added to the whole layer. Whether such a layer would form, or last at a process's temperature, isn't tested here. Each reactant and product is at its lowest found, in a cell of its own with the whole layer.", "the_layer_alone_in_rev-vdW-DF2": {"copies_by_their_bonds": {"Si to 1 Nb and 1 Si": 9, "Si to 1 Si": 4, "Si to 2 Nb and 2 Si": 2, "Si to 1 Nb and 3 Si": 2, "Si to 1 Nb and 2 Si": 2, "Si to 2 Nb and 1 Si": 1, "Si to 2 Si": 1}, "contacts_of_bonding_length_between_copies": {"Si–Si": 29}}, "search": "The learned potential PET-MAD began 18 scans and 40 guesses with the bonds half made, and refined the lowest. DFT tried 2 of its lowest paths, and a lower one may exist. Moves between sites are taken to be faster than the step.", "known_errors": ["Against 15 barriers of small molecules on Ru, Rh, Ir and NiAl, derived from measurements (three are those of functionals that match molecular beams, one of them RPBE), the mean absolute error was 0.41 eV (46% of the mean size) in rev-vdW-DF2, 0.50 (55%) in r²SCAN+rVV10, 0.35 (39%) in optB88-vdW and 0.16 (18%) in RPBE. On average rev-vdW-DF2 put the 7 from the gas 0.56 eV (77%) too low, the 5 splittings on the surface 0.29 eV (31%) too low and the 3 recombinations 0.28 eV (22%) too high. In rev-vdW-DF2, 29 differences between them of over 0.2 eV (0.87 on average) were 58% off, and 86% had the right sign. So rev-vdW-DF2 missed our pass mark (0.2 eV and 25%, with differences under 50% off and 85% right in sign). RPBE met it. Trends between faces are barely tested. No measured case had a halogen, a precursor or a large ligand, or was on Mo or a silicide.", "In all 26 whole reactions that were checked against tabulated enthalpies (of metal halides, carbonyls and RuO₄), all four methods put the way from the gaseous precursor to the film too far uphill, by a mean 1.6 to 1.9 eV a molecule (47% to 57% of the mean size). Their spread doesn't show this error, and how it's shared among the steps is unknown.", "That check is of clean faces. Among spectators only two values were checked, water's binding among O on Ru and CO's barrier to burning among O on Rh (with 0.44 of a layer, against the measured 0.5), and the mean absolute error was 0.18 eV (20% of the mean size) in rev-vdW-DF2, 0.33 (37%) in r²SCAN+rVV10, 0.18 (21%) in optB88-vdW and 0.27 (30%) in RPBE. These are too few for a pass.", "A lower arrangement may exist. A fragment that is no step's reactant has seldom had such a start.", "Of 161 random states and tops on covered faces, a search twice as long from another seed found one lower by over 0.1 eV for 29 (18%), by 1.12 eV at most, and only a higher one for 25. It found one for 1 of the 2 that had none.", "In 14 random cases with no spin in the narrower cells, VASP's r²SCAN+rVV10 gave the saddles' heights over their two ends within 0.008 eV of this program's on average (1.0% of their mean size), and 0.04 eV at worst."], "outcome": "The top is a saddle that was converged on DFT's forces, with a negative curvature along its mode. DFT relaxations from its two sides gave the structures before and after it. Those could stop at 0.05 eV/Å, so either may be a shelf and no true minimum.", "top_above_the_reactants_eV": {"covered": {"rev-vdW-DF2": 0.59, "r²SCAN+rVV10": 0.81, "optB88-vdW": 0.55, "RPBE": 0.63, "range": "0.26 eV, 40% of their mean size (0.26 eV without RPBE)"}, "clean": {"rev-vdW-DF2": 0.63, "r²SCAN+rVV10": 0.82, "optB88-vdW": 0.73, "RPBE": 0.64}}, "rise_of_the_top_from_the_clean_face_eV": {"rev-vdW-DF2": 0.03, "r²SCAN+rVV10": 0.0, "optB88-vdW": -0.24, "RPBE": -0.6, "range": "0.63 eV, 290% of their mean size (0.27 eV without RPBE)", "signs": "too near zero to tell"}, "rates": {"about": "By transition-state theory, at kT/h over the highest in free energy of the top and the two sides, with no tunnelling, diffusion or count of equivalent paths. Where two fragments meet, a constant is per site, and is to be multiplied by both coverages. The adsorbate's atoms vibrate harmonically on a rigid slab, with imaginary modes and those under 50 cm⁻¹ raised to that, which understates the entropy of what is loosely bound. They leave out the layer's own vibrations and the entropy of its arrangements. The products apart have no energy here, so no rise to them is counted.", "°C": [200, 300, 400], "forward": {"rev-vdW-DF2_zero_point_change_to_the_top_eV": -0.03, "rev-vdW-DF2_prefactor_over_the_top_at_300_°C_per_s": "1.0e+13", "log10_rate_constant_per_s": {"rev-vdW-DF2": [7.0, 8.1, 8.8], "r²SCAN+rVV10": [4.7, 6.1, 7.2], "optB88-vdW": [7.4, 8.4, 9.1], "RPBE": [6.5, 7.7, 8.5], "range": [2.7, 2.3, 1.9], "range_without_RPBE": [2.7, 2.3, 1.9]}}}, "in_rev-vdW-DF2": {"apart": {"NbF5*": "Nb to 1 Si; F to 1 Si", "Si*": "Si to 3 Si", "SiF*": "Si to 4 Si"}, "along_the_path": {"before": {"eV_against_the_top_on_the_structures_mesh": -0.18, "parting_Nb1–F2_Å": 1.91, "forming_F2–Si7_Å": 3.67, "bonded": "Nb to 1 Si; Si to 3 Si"}, "top": {"eV_against_the_top_on_the_structures_mesh": 0.0, "parting_Nb1–F2_Å": 2.02, "forming_F2–Si7_Å": 2.19, "bonded": "Nb to 1 Si; Si to 3 Si"}, "after": {"eV_against_the_top_on_the_structures_mesh": -0.45, "parting_Nb1–F2_Å": 3.97, "forming_F2–Si7_Å": 1.62, "bonded": "Nb to 1 Si; Si to 3 Si"}}, "at_the_top": {"bonds_to_the_slab_Å": {"Nb1–Si(l)": [2.78], "Si7–Si(l)": [2.4, 2.41, 2.69]}, "own_bonds_Å": {"Nb1–F2": 2.02, "Nb1–F3": 1.88, "Nb1–F4": 1.9, "Nb1–F5": 1.89, "Nb1–F6": 1.87, "F2–Si7": 2.19}, "bader_charge_e": 0.01, "bader_charges_e": {"Nb1": 2.79, "F2": -0.75, "F3": -0.6, "F4": -0.65, "F5": -0.63, "F6": -0.61, "Si7": 0.45}, "work_function_eV": {"the_layer_alone": 4.68, "with_it": 5.29}, "wavenumbers_cm-1": "97i 19 32 46 73 78 101 121 158 175 199 214 249 254 257 280 383 599 636 644 671", "structure_Å": "Nb1 0.00 0.00 5.05; F2 0.23 1.87 4.30; F3 0.85 0.70 6.56; F4 1.55 -0.49 4.07; F5 -1.77 0.46 5.50; F6 -0.35 -1.80 5.37; Si7 -0.30 3.52 2.98; Si(l) -1.20 -0.13 2.54; Si(l) -0.32 5.91 1.74; Si(l) -1.69 2.06 1.68; Si(l) 1.52 2.69 1.63"}}, "notes": ["The equation's Si* is a further atom on the whole layer, which is often bound more weakly than the layer's own, and its coverage isn't the layer's. Handing the same piece to the layer's own atoms is another step, the plain splitting."], "doubts": ["Some of these results are doubtful; see the notes after them."], "notes_on_the_results": {"doubts": ["In NbF5* one Nb–F bond is 2.38 Å, against another's 1.85, so that ligand has nearly left.", "In NbF5* on the clean face one Nb–F bond is 2.40 Å, against another's 1.89, so that ligand has nearly left.", "Si* moves distant atoms of the slab or the layer by up to 0.57 Å, so its energy may include a change of the face itself.", "SiF* moves distant atoms of the slab or the layer by up to 0.43 Å, so its energy may include a change of the face itself.", "The top moves an atom of the slab or the layer by 0.92 Å, so it doesn't simply lie on the face as that was cut."]}, "run_times": ["a search for a fragment's layers with the learned potential PET-MAD (120 atoms): 4,608 s on 16 vCPUs (AMD EPYC).", "anneals by molecular dynamics, and relaxations with a learned potential, and not DFT (108 atoms): 109 s on one shared H100.", "relaxations with a learned potential, and not DFT (108 atoms): 1 s on one shared H100.", "rev-vdW-DF2 relaxation of a slab in our DFT code, 5 runs (108 atoms): 69 to 144 s each on 16 vCPUs (AMD EPYC).", "rev-vdW-DF2 single point on a slab in our DFT code, with a search for lower electronic states, 4 runs (108 to 115 atoms): 25 to 492 s each on 16 vCPUs (AMD EPYC, Intel Xeon).", "a search for a fragment's poses with the learned potential PET-MAD (114 atoms): 1,185 s on 16 vCPUs (AMD EPYC).", "a search for a step's saddles with the learned potential PET-MAD (115 atoms): 3,043 s on 16 vCPUs (Intel Xeon).", "rev-vdW-DF2 search for a saddle and its ends in our DFT code, with the learned potential PET-MAD choosing the steps (115 atoms): 879 s on 16 vCPUs (AMD EPYC).", "r²SCAN+rVV10 single point on a slab in our DFT code, with a search for lower electronic states, 2 runs (108 to 115 atoms): 139 to 526 s each on 16 vCPUs (AMD EPYC, Intel Xeon).", "optB88-vdW single point on a slab in our DFT code, with a search for lower electronic states, 2 runs (108 to 115 atoms): 58 to 140 s each on 16 vCPUs (AMD EPYC, Intel Xeon).", "RPBE single point on a slab in our DFT code, with a search for lower electronic states, 2 runs (108 to 115 atoms): 65 to 109 s each on 16 vCPUs (Intel Xeon).", "rev-vdW-DF2 force constants of an adsorbate by finite differences in our DFT code, 2 runs (115 atoms): 455 to 595 s each on 16 vCPUs (Intel Xeon)."]}